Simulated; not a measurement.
{"molecule": "Li(allyl)", "what": "The cross section and rate for the ionisation of (allyl)lithium by electrons, with its polarisability, in the gas", "formula": "C3H5Li", "ligands": {"allyl": "allyl"}, "about": "Each species is calculated as one molecule in vacuum, in its lowest form found. Molecules are chosen to fill series, and some have never been made.", "series": ["The ions of M(allyl), in the gas", "The ions of LiX, in the gas"], "method": {"structure": "The lowest form found of the neutral, a singlet, from starts that the learned potential OrbMol-v2 proposed. It was relaxed in ωB97X-D3(BJ), in PySCF.", "cross_section": "The binary-encounter-Bethe (BEB) model of Kim and Rudd (Phys. Rev. A 50, 3954), a formula with no fitted constant, on the binding and kinetic energies of Hartree–Fock orbitals from PySCF 2.15.1. Those are in def2-TZVP. The level with the largest share (100%) of the orbital that ωB97X-D3(BJ)'s ion lacks is moved to ωB97M-V's vertical ionisation energy, as is any that lies above that, and the others keep Hartree–Fock's energies, which are often too deep. The rates depend strongly on those levels, so they're rougher than the peak. It's the total over all the ions that a collision gives, but leaves out excitation followed by autoionisation. Orbitals of like energies are listed together.", "on_G₀W₀'s_levels": "The same sum, on ωB97X-D3(BJ)'s orbitals in that basis, with their binding energies from PySCF's G₀W₀ (density-fitted, by analytic continuation), and with no level moved. Each estimates a band of the photoelectron spectrum, without spin–orbit coupling, though beyond about 20 eV a real band often breaks up into satellites. Levels that DFT puts deeper than 40 eV only keep DFT's energies, and are marked so. A level's make-up is Löwdin's, in the free atoms' orbitals.", "dipole_and_polarisability": "ωB97M-V without its VV10 term, in PySCF, with all electrons in x2c-TZVPPall and diffuse functions. The polarisability is the electronic part alone, from the dipole in small static fields."}, "checks_against_measurements": ["On 13 measured peak cross sections of main-group molecules (etchants, CO2 and halides of Si, Ga, Ge and Sn), BEB on Hartree–Fock's levels is off by a mean of 1.54 Å² (20.6%), and it misses the limits that were set beforehand (20% in values, 50% in their differences, and 85% of those with the right sign). Its mean signed error is -9.8%, and its largest is 3.71 Å². Its differences between related molecules are 38% off, and 10 of the 11 that are clearly not zero have the right sign. On those 13, BEB on G₀W₀'s levels is off by 22.7%, and misses the limits too. On 7 more (alcohols, oxides of nitrogen and C2H2), which are too few to judge, the two are off by 12.5% and 20.6%, or 16.1% and 19.5% with a rough value for SiMe4.", "The rates, and the cross sections away from the peak, aren't checked.", "On 240 measured photoelectron bands up to 20 eV, of 50 small closed-shell molecules with no metal (matched in order), G₀W₀ is off by a mean of 0.24 eV (1.6%) and at most 1.0 eV, which passes the limit of 3% that was set beforehand. On 58 measured first bands of closed shells, many with heavy atoms, G₀W₀ is off by a mean of 0.15 eV (1.3%) and at most 0.5 eV, which passes the limit of 3% that was set beforehand. Radicals' aren't checked.", "On 16 measured polarisabilities (of hydrides, halides, three metallocenes and OsO4), ωB97M-V is off by a mean of 0.31 Å³ (3.6%), which passes the limit of 6% that was set beforehand, as do its trends. It had no case like this one, so this counts as unchecked."], "vertical_ionisation_energy_eV": {"ωB97M-V": 6.9, "PBE0-D3(BJ)": 6.81, "r²SCAN-D4": 6.73, "B2GP-PLYP-D3(BJ)": 6.86, "CCSD(T)": 6.84}, "Hartree–Fock_orbitals_[binding_eV,kinetic_eV,electrons]": [[6.9, 25.5, 2, "moved to the ionisation energy"], [11.4, 26.3, 2], [13.1, 29.0, 2], [13.6, 31.3, 2], [15.2, 31.5, 2], [16.8, 27.4, 2], [19.8, 31.6, 2], [24.0, 37.6, 2], [28.5, 39.4, 2], [66.2, 97.9, 2], [304.6, 435.9, 6]], "BEB_cross_section_Å²": {"8 eV": 0.411, "10 eV": 1.14, "12 eV": 1.8, "15 eV": 3.02, "20 eV": 5.13, "30 eV": 7.94, "50 eV": 9.93, "70 eV": 10.1, "100 eV": 9.54, "200 eV": 7.29, "500 eV": 4.17, "1000 eV": 2.5}, "its_peak": {"eV": 64, "Å²": 10.1}, "BEB_rate_coefficient_for_Maxwellian_electrons_m³_per_s": {"kT = 2 eV": {"value": 1.2e-15, "with_the_methods'_highest_and_lowest_ionisation_energies": [1.2e-15, 1.3e-15]}, "kT = 3 eV": {"value": 5.5e-15, "with_the_methods'_highest_and_lowest_ionisation_energies": [5.5e-15, 6e-15]}, "kT = 5 eV": {"value": 2.3e-14, "with_the_methods'_highest_and_lowest_ionisation_energies": [2.3e-14, 2.4e-14]}, "kT = 10 eV": {"value": 8.9e-14, "with_the_methods'_highest_and_lowest_ionisation_energies": [8.9e-14, 9.2e-14]}}, "on_G₀W₀'s_levels": {"G₀W₀_levels_[binding_eV,kinetic_eV,electrons,make-up]": [[6.9, 27.0, 2, "96% C 2p"], [10.7, 28.2, 2, "88% C 2p"], [12.2, 29.2, 2, "60% C 2p, 37% H 1s"], [12.7, 32.6, 2, "66% C 2p, 32% H 1s"], [14.0, 31.4, 2, "70% C 2p, 26% H 1s"], [15.4, 27.9, 2, "64% C 2p, 27% H 1s"], [17.8, 32.0, 2, "38% C 2p, 34% H 1s"], [20.7, 38.4, 2, "48% C 2s, 26% C 2p"], [24.3, 40.1, 2, "68% C 2s"], [57.2, 97.8, 2, "99% Li 1s", "DFT's"], [278.5, 435.4, 6, "99% C 1s", "DFT's"]], "BEB_cross_section_Å²": {"8 eV": 0.396, "10 eV": 1.1, "12 eV": 1.83, "15 eV": 3.31, "20 eV": 5.72, "30 eV": 8.85, "50 eV": 10.9, "70 eV": 11.1, "100 eV": 10.4, "200 eV": 7.94, "500 eV": 4.52, "1000 eV": 2.71}, "its_peak": {"eV": 62, "Å²": 11.1}, "BEB_rate_coefficient_for_Maxwellian_electrons_m³_per_s": {"kT = 2 eV": 1.2e-15, "kT = 3 eV": 5.8e-15, "kT = 5 eV": 2.5e-14, "kT = 10 eV": 9.8e-14}, "agreement": "Its first level, at 6.90 eV, is within 1% of ωB97M-V's vertical ionisation energy. Its peak is 10% above that on Hartree–Fock's levels, and its rate at kT = 3 eV is 5% above theirs."}, "in_ωB97M-V": {"dipole_moment_D": 3.7, "mean_polarisability_Å³": 8.66}, "atoms_in_ωB97X-D3(BJ)_Å": "Li 0.000 0.000 0.000; C -0.860 1.569 -1.035; C 0.523 1.723 -0.927; C 1.486 0.757 -1.222; H -1.258 0.856 -1.761; H -1.523 2.379 -0.759; H 0.869 2.597 -0.373; H 2.537 0.973 -1.082; H 1.253 -0.014 -1.961", "run_times": ["ωB97X-D3(BJ) relaxations of a neutral species, with its vibrations, and its single points in four functionals and with spin–orbit coupling, and its ions at that structure, its Hartree–Fock orbitals and its dipole in small fields, in PySCF (9 atoms): 267 s on 4 vCPUs (AMD EPYC).", "ωB97X-D3(BJ) single points of a neutral and its cation, with the neutral's Hartree–Fock orbitals and G0W0 levels, in PySCF (9 atoms): 14 s on 4 vCPUs (AMD EPYC)."]}